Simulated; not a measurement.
{"formula": "Cs2CeSnSe4", "space_group": "P2/m", "property": "electric field gradients and quadrupole couplings", "method": {"name": "r²SCAN+rVV10", "program": "dft", "known_error": "In our tests on 74 crystals, 83 quadrupole couplings of various elements lay typically 10% from the measured ones, and within 25% four times in five, though small ones can be far off."}, "notes": ["The gradients are for atoms at rest. Vzz is the tensor's principal value of largest size. A coupling is the size of eQVzz/h, for the isotope's tabulated quadrupole moment Q (Stone, IAEA, INDC(NDS)-0833, 2021). A site's number counts its element's sites in the structure's order.", "Spin–orbit coupling is left out, which can move the gradients at and beside Ce and Sn. In our tests it moved some heavy elements' by next to nothing, and Bi's in Bi₂Se₃ by over half.", "The remaining notes are on the crystal's structure and ground state.", "r²SCAN leaves the 4f electron of trivalent Ce at the Fermi level, which can make an insulator a metal. A partly filled 4f shell has several states in r²SCAN, and a calculation can end in one that is up to 0.1 eV per atom above the lowest.", "The ground state's two gaps alone don't show whether spin–orbit coupling has inverted the bands.", "With spin–orbit coupling a gap in r²SCAN+rVV10 is usually too narrow, unless the bands are inverted, so it needn't be nearer the real one than the gap without."], "caution": "Some of these results are doubtful; see the notes after them.", "values": {"sites": {"Cs1": {"Vzz_1e21_V_per_m2": -13.9, "asymmetry": 0.13, "Vzz_axis": "at 42° to its shortest bond (to Se)", "isotope": "133Cs", "quadrupole_coupling_size_MHz": 1.15, "highest_NQR_line_MHz": 0.247}, "Cs2": {"Vzz_1e21_V_per_m2": -12.1, "asymmetry": 0.18, "Vzz_axis": "at 44° to its shortest bond (to Se)", "isotope": "133Cs", "quadrupole_coupling_size_MHz": 1.0, "highest_NQR_line_MHz": 0.214}, "Ce": {"Vzz_1e21_V_per_m2": null}, "Sn": {"Vzz_1e21_V_per_m2": 1.82, "asymmetry": 0.22}, "Se1": {"Vzz_1e21_V_per_m2": 7.91, "asymmetry": 0.06}, "Se2": {"Vzz_1e21_V_per_m2": -9.74, "asymmetry": 0.07}}}, "structure": {"cell": {"a": 7.569, "b": 4.33, "c": 8.55, "beta": 106.51}, "sites": [["Cs", "1a", 0, 0, 0], ["Cs", "1e", 0.5, 0.5, 0], ["Ce", "1f", 0, 0.5, 0.5], ["Sn", "1g", 0.5, 0, 0.5], ["Se", "2m", 0.2203, 0, 0.6859], ["Se", "2n", 0.2558, 0.5, 0.3132]], "relaxed_in": "r²SCAN+rVV10", "starting_structure": "a calculated one from the Alexandria database"}, "ground_state": {"method": "r²SCAN+rVV10", "program": "dft", "energy_above_hull_meV_per_atom": 72, "magnetic_order": "none"}, "notes_on_the_results": {"notes": ["In 10²¹ V/m², Vzz comes out as +9.44 (asymmetry 0.92) at Ce. That isn't given as a value, since the f shell may be partly filled, and this calculation can't be relied on for which of its orbitals are filled.", "Where the asymmetry is near 1, Vzz's sign and axis say little.", "The remaining notes are on the crystal's structure and ground state.", "In r²SCAN+rVV10, a gap as narrow as this crystal's is often half the real one, or less.", "Its Ce comes out tetravalent, with no moment, which is doubtful in a compound without N, O, F or Cl: in our tests Ce was trivalent in all 30 such compounds that had a gap and a measured structure, though most of their formulas ask for that. So the real crystal, if it exists, may have moments on Ce, and then a narrower gap or none, whatever the method's usual error."]}, "run_times": {"this_property": ["r²SCAN+rVV10 single point with electric field gradients (8 atoms, 144 k-points): 44 s on 4 vCPUs (Intel Xeon)."]}}